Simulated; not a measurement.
{"formula": "WSiO5", "space_group": "C2/c", "property": "surface energy and band edges", "of": {"face": "(1 0 -1)", "termination": "half a plane of SiO, with O at 0.66 Å beneath it as cut"}, "method": {"name": "r²SCAN on a slab, with HSE06 for the band edges that are marked so", "program": "dft", "known_error": "In our tests on ten faces, ionisation energies were on average 0.4 eV off in HSE06 and 0.8 in r²SCAN, and up to 1.1 and 1.7 too low (MgO), and seven faces' affinities 0.3 and 0.4 eV off on average, and up to 0.9 and 1.2; the surface energy is untested."}, "notes": ["The band edges are the crystal's own, and leave out the face's states in the gap.", "The cut leaves half of one plane on each side, and a face that ends in a whole plane can have very different values.", "The cut breaks 7.2 Si–O (1.61 to 1.63 Å) and 3.6 W–O (1.90 Å) bonds per nm², for the two new faces together.", "The slab is bare and stoichiometric. A learned potential (PET-OMat) chose its cut and starting positions, from which r²SCAN relaxed it, with its middle held. A reconstruction may have been missed.", "The values leave out spin–orbit coupling.", "The remaining notes are on the crystal's structure and ground state.", "The gap in r²SCAN is typically 20 to 30% too narrow, by our tests."], "caution": "Some of these results are doubtful; see the notes after them.", "structure": {"cell": {"a": 7.431, "b": 7.417, "c": 7.341, "beta": 119.5}, "sites": [["W", "4a", 0, 0, 0], ["Si", "4e", 0, 0.3775, 0.25], ["O", "4e", 0, 0.9345, 0.25], ["O", "8f", -0.001, 0.2457, 0.072], ["O", "8f", 0.2054, 0.5005, 0.3517]], "relaxed_in": "r²SCAN", "starting_structure": "a calculated one from the Alexandria database", "slab": {"atoms": 84, "thickness_A": 19.1, "surface_cell": {"a": 7.44, "b": 7.42, "gamma": 90.0}}}, "values": {"surface_energy_J_per_m2": 0.81, "ionisation_energy_eV": 9.4, "electron_affinity_eV": 6.5, "ionisation_energy_hse06_eV": 10.23, "electron_affinity_hse06_eV": 6.38, "gap_at_face_eV": 2.47, "filled_surface_states_above_valence_top_eV": 0.43, "tensile_surface_stress_averaged_over_directions_N_per_m": -0.9, "outer_atoms_move_out_from_slab_middle_A": {"O": 0.51, "Si": -1.65}}, "ground_state": {"method": "r²SCAN", "program": "dft", "energy_above_hull_meV_per_atom": 62, "magnetic_order": "none"}, "notes_on_the_results": {"notes": ["Relaxing forms new Si–O bonds of 1.64 Å in place of severed ones.", "It moves Si atoms by up to 2.1 Å, so the values are of a face that has rearranged, and may no longer end as it was cut.", "The surface stress isn't converged with thickness: a thinner slab gives -0.5 N/m."]}, "run_times": {"this_property": ["The learned potential PET-OMat, first guess at the structure, which DFT may not use (14 atoms): 9 s on 4 vCPUs (AMD EPYC).", "The learned potential PET-OMat, screening and relaxations of candidate slabs, 4 runs (at most 128 atoms): from 1.9 min (1 face) to 28 min (13 faces) on 16 vCPUs (AMD EPYC), summing to 39 min.", "r²SCAN relaxation in a fixed cell, 5 runs (cell with vacuum): from 30 s (42 atoms, 12 k-points, 10 steps) to 66 s (70 atoms, 12 k-points, 9 steps) on 16 vCPUs, summing to 3.8 min.", "r²SCAN relaxation in a fixed cell (56 atoms, 9 k-points, cell with vacuum, 8 steps): 2.2 min on 4 vCPUs (Intel Xeon).", "r²SCAN single point, 9 runs: from 6 s (14 atoms, 60 k-points) to 67 s (42 atoms, 12 k-points, cell with vacuum) on 4 vCPUs, summing to 4.6 min.", "r²SCAN single point, 11 runs: from 12 s (56 atoms, 4 k-points, cell with vacuum) to 13 min (140 atoms, 44 k-points, cell with vacuum) on 16 vCPUs, summing to 29 min.", "r²SCAN single point with band energies, 3 runs (cell with vacuum): from 59 s (84 atoms, 9 k-points, bands at 20 k-points) to 87 s (84 atoms, 9 k-points, bands at 16 k-points) on 16 vCPUs (Intel Xeon), summing to 3.6 min.", "r²SCAN single point with band energies, 2 runs (14 atoms, bands at 1 k-point): 5 s (45 k-points) and 13 s (54 k-points) on 4 vCPUs (Intel Xeon).", "HSE06 single point with band energies (14 atoms, 54 k-points, bands at 2 k-points): 12 s on 16 vCPUs (AMD EPYC).", "HSE06 single point, 3 runs (cell with vacuum): from 62 s (56 atoms, 4 k-points) to 75 s (42 atoms, 6 k-points) on 16 vCPUs (Intel Xeon), summing to 3.4 min.", "Together these used 22 vCPU-hours.", "These runs were for 5 cuts of its faces together."]}}